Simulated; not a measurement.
{"formula": "AlO(OH)", "space_group": "Pmn2_1", "property": "the elastic constants, and the bulk, shear and Young's moduli", "method": {"name": "small strains, starting from the crystal as relaxed in vdW-DF-cx", "program": "VASP 6.6.1", "run_in": "vdW-DF-cx", "as_run": ["VASP strained the relaxed crystal, in vdW-DF-cx."], "in_general": "The cell is strained slightly along each independent direction, its atoms are relaxed, and the elastic constants are read from the stresses, in the ground state's own method and magnetic order. The moduli are Hill's means for a dense polycrystal at 0 K. They say how a perfect crystal gives at first, and nothing of when it yields or breaks. Our DFT code, VASP or ABINIT gives the forces and stresses, and our own scripts fit the constants to them. Outside our DFT code they also relax the atoms, and they correct VASP's stress for its cutoff."}, "notes": ["VASP strained the relaxed crystal, in vdW-DF-cx."], "values": {"bulk_modulus_in_GPa": 172, "shear_modulus_in_GPa": 146, "Young's_modulus_in_GPa": 341}, "structure": {"cell": {"a": 2.847, "b": 4.219, "c": 4.725}, "sites": [["Al", "2a", 0, 0.2285, 0], ["O", "2a", 0, 0.0039, 0.3442], ["O", "2a", 0, 0.4972, 0.646], ["H", "2a", 0, 0.2955, 0.5148]], "relaxed_in": "vdW-DF-cx", "starting_structure": "a measured one from the Crystallography Open Database"}, "notes_on_the_results": {"notes": ["Elastic constants in GPa (atoms relaxed under strains of about 1%, x along a and y in the plane of a and b): C₁₁ = 410, C₁₂ = 71.7, C₁₃ = 91.3, C₂₂ = 349, C₂₃ = 55.4, C₃₃ = 363, C₄₄ = 177, C₅₅ = 127, C₆₆ = 129.", "A polycrystal, by Hill's mean: bulk modulus 172 GPa, shear modulus 146 GPa, Young's modulus 341 GPa, Poisson's ratio 0.17."]}, "run_times": {"this_calculation": ["The learned potential PET-OMat, finite-difference Hessian to precondition DFT's relaxation, 7 runs (8 atoms): 10 to 12 s each on 4 vCPUs (AMD EPYC), summing to 78 s.", "VASP, vdW-DF-cx relaxation in a fixed cell for the elastic constants, 7 runs (8 atoms, 320 k-points): from 39 s (2 steps) to 1.8 min (4 steps) on 16 vCPUs, summing to 8.8 min.", "Together these used 2.4 vCPU-hours."]}}